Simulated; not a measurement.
{"formula": "CoIrPt14", "space_group": "Amm2", "property": "plasma frequency and Fermi velocity", "method": {"name": "r²SCAN", "program": "The DFT code and BoltzTraP2 26.3.1", "known_error": "In our tests on 28 metals, its plasma frequencies missed the measured ones by 13% in the median and were mostly too high, most of all in the magnets Fe and FeSn, at 1.7 and 2.6 times the measured."}, "notes": ["BoltzTraP2 interpolated the bands from 7515 irreducible k-points. The sums over the Fermi surface are at 300 K, without spin–orbit coupling. The plasma frequency is Drude's, unscreened. All electrons are taken to have one mean free path λ, which isn't calculated. Correlations that make electrons heavier are left out.", "These are the figures of the magnetic order that is given, and can change much with that order.", "The remaining notes are on the crystal's structure and ground state.", "r²SCAN puts the magnetic metals Cr, Fe and Co too low in energy beside many of their compounds, so one that has been made can seem unstable, most of all where that element is among its competing phases.", "r²SCAN can give a metal moments that are too large, or that the real one lacks, and can choose the wrong order."], "structure": {"cell": {"a": 9.157, "b": 5.51, "c": 9.574}, "sites": [["Co", "2a", 0, 0, 0], ["Ir", "2a", 0, 0, 0.4952], ["Pt", "2b", 0.5, 0, 0.1622], ["Pt", "2b", 0.5, 0, 0.6636], ["Pt", "4c", 0.2468, 0, 0.8299], ["Pt", "4c", 0.2475, 0, 0.3299], ["Pt", "4d", 0, 0.2507, 0.2489], ["Pt", "4e", 0.5, 0.2502, 0.9134], ["Pt", "8f", 0.2415, 0.2486, 0.0776]], "relaxed_in": "r²SCAN", "starting_structure": "a calculated one from the Alexandria database"}, "values": {"plasma_frequency_eV": 4.47, "rms_fermi_velocity_1e5_m_per_s": 2.85, "resistivity_times_mean_free_path_1e-16_ohm_m2": 8.03, "lowest_plasma_frequency_eV": 3.12, "highest_plasma_frequency_eV": 5.12, "resistivity_times_mean_free_path_along_best_axis_1e-16_ohm_m2": 6.46, "resistivity_times_mean_free_path_along_worst_axis_1e-16_ohm_m2": 12.7, "spin_polarisation_of_current_percent": 1}, "ground_state": {"method": "r²SCAN", "program": "dft", "energy_above_hull_meV_per_atom": 63, "magnetic_order": "ferromagnetic"}, "notes_on_the_results": {"notes": ["The plasma frequency is 5.12 eV along b, 4.89 along c and 3.12 along a, with a root mean square of 4.47.", "The resistivity times λ is 6.46 × 10⁻¹⁶ Ω m² along b, 7.13 along c and 12.7 along a, with a harmonic mean of 8.03.", "The mean plasma frequency is 3.17 eV for the majority spin and 3.14 eV for the minority spin, which add in squares. In these sums the two spins have 0.67 and 0.75 states per eV and atom, with root-mean-square velocities of 2.96 and 2.75 × 10⁵ m/s. With one relaxation time, the current's spin polarisation is 1%, in favour of the majority spin."]}, "run_times": {"this_property": ["r²SCAN single point with band energies, 57 runs (16 atoms, 1,008 k-points, spin-polarised): from 92 s (bands at 160 k-points) to 9.8 min (bands at 205 k-points) on 16 vCPUs, summing to 4.1 h.", "BoltzTraP2, band interpolation and Boltzmann transport, 5 runs (16 atoms): from 14 s (46 bands, 65 irreducible k-points) to 61 s (47 bands, 2,778 irreducible k-points) on 4 vCPUs, summing to 2.5 min.", "BoltzTraP2, band interpolation and Boltzmann transport (16 atoms, 47 bands, 7,515 irreducible k-points): 3.6 min on 32 vCPUs (AMD EPYC).", "Together these used 68 vCPU-hours."]}}